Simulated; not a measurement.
{"formula": "SrRh2O4", "space_group": "Pnma", "property": "relaxed structure and formation energy", "method": {"name": "r²SCAN", "program": "dft", "known_error": "On oxides and halides in our tests, it missed measured formation enthalpies by 0.07 eV per atom and volumes by 1% on average. Its competing phases and elements may have used any of our builds. Put on one zero, their energies agreed within 0.13 meV per atom in nine of ten, but about one magnetic run in fifty ended in another state."}, "notes": ["A learned potential took the relaxation's first steps, and DFT finished it. No distortion of lower symmetry was looked for, except any that an order of spins or orbitals brings, so the crystal may be unstable against one.", "The hull is built from a list of measured and predicted phases of these elements, in the same method. Most of those were relaxed by a learned potential and then loosely by DFT, which in a few left the potential's cell as it was.", "In our tests the cohesive energies of 22 transition metals missed by 0.4 eV per atom on average, and a compound carries its elements' errors in proportion.", "A label such as Rh1 counts that element's sites, in the structure's order.", "The formation energy is relative to fcc Sr (ferromagnetic in r²SCAN, unlike the real metal; the moments lower that metal by about 8 meV per Sr atom), fcc Rh and O₂ molecules."], "caution": "Some of these results are doubtful; see the notes after them.", "values": {"formation_energy_eV_per_atom": -1.602, "energy_above_hull_meV_per_atom": 0, "cohesive_energy_eV_per_atom": 5.04, "band_gap_eV": 0.96, "gap_is_direct": true, "least_direct_gap_eV": 0.96, "density_g_per_cm3": 7.38, "volume_Å3_per_atom": 11.48, "magnetic_order": "none", "dimensions_of_bonding": 3, "is_polar": false, "nearest_neighbours_Å": {"Rh–O": 2.05, "Sr–O": 2.48}, "neighbours": {"Sr": "8 O at 2.48 to 2.57 Å", "Rh1 and Rh2": "6 O at 2.05 to 2.13 Å [RhO₆ octahedron, angles 80 to 100°]", "O1, O3 and O4": "3 Rh at 2.05 to 2.10 Å and 2 Sr at 2.48 to 2.57 Å", "O2": "3 Rh (2 at 2.10 and 1 at 2.13 Å) and 2 Sr at 2.57 Å"}, "shortest_distances_of_other_pairs_Å": {"Sr–Rh": 2.99, "Rh–Rh": 3.12, "Sr–Sr": 3.17}, "lowest_mixture_of_other_formulas": [{"formula": "Sr6Rh5O15", "space_group": "R32", "share_of_atoms": 0.505, "formation_energy_eV_per_atom": -1.992, "structure_is_from": "the Materials Project"}, {"formula": "Sr3Rh16O32", "space_group": "P-1", "share_of_atoms": 0.446, "formation_energy_eV_per_atom": -1.254, "structure_is_from": "the Materials Project"}, {"formula": "Rh", "share_of_atoms": 0.049}], "energy_above_that_mixture_meV_per_atom": -36}, "structure": {"cell": {"a": 9.256, "b": 3.168, "c": 10.967}, "sites": [["Sr", "4c", 0.2369, 0.25, 0.1612], ["Rh", "4c", 0.0557, 0.25, 0.3868], ["Rh", "4c", 0.087, 0.25, 0.9015], ["O", "4c", 0.08, 0.25, 0.5728], ["O", "4c", 0.3058, 0.25, 0.842], ["O", "4c", 0.385, 0.25, 0.5212], ["O", "4c", 0.4657, 0.25, 0.2892]], "relaxed_in": "r²SCAN", "before_relaxation": {"source": "a calculated one from the Alexandria database", "space_group": "Pnma", "cell": {"a": 9.339, "b": 3.215, "c": 11.119}, "sites": [["Sr", "4c", 0.2357, 0.25, 0.1607], ["Rh", "4c", 0.056, 0.25, 0.3865], ["Rh", "4c", 0.0877, 0.25, 0.9011], ["O", "4c", 0.08, 0.25, 0.5724], ["O", "4c", 0.3061, 0.25, 0.8402], ["O", "4c", 0.3848, 0.25, 0.5209], ["O", "4c", 0.4627, 0.25, 0.2886]]}}, "notes_on_the_results": {"notes": ["Through its 8 O, Sr shares faces with 2 Sr and 2 Rh, edges with 5 Rh, and corners with 2 Sr and 8 Rh. Through its 6 O, Rh1 shares faces with 2 Sr, edges with 4 Rh, and corners with 6 Sr and 4 Rh (Rh–O–Rh 121 to 130°). Through its 6 O, Rh2 shares edges with 5 Sr and 4 Rh, and corners with 2 Sr and 4 Rh (Rh–O–Rh 121 to 130°).", "Another structure of this formula, one from the Materials Project in space group Pmmn, lies 5 meV per atom above the crystal, which counts as a tie, and its volume is about 16% larger.", "The relaxed crystal is itself among the listed phases, one built by analogy with a form of CaRh₂O₄.", "No moments survive from a start with parallel spins.", "The band gap is direct, at Γ. The valence bands are as high at a point near k = (0.27, 0, 0), to within 0.01 eV. Here k is in the reciprocal axes of the conventional cell.", "In our tests on compounds of Rh, Ir, Pd, Pt or Au with oxygen or a halogen, so narrow a gap in r²SCAN was typically 45 to 65% narrower than HSE06's, which may itself be too wide."]}, "run_times": {"relaxation_and_ground_state": ["The learned potential PET-MAD, first guess at the structure, which DFT may not use (28 atoms): 16 s on 4 vCPUs (AMD EPYC).", "r²SCAN single point (28 atoms, 32 k-points, spin-polarised): 28 s on 4 vCPUs (AMD EPYC).", "r²SCAN single point, 2 runs (28 atoms): 9 s (120 k-points) and 15 s (128 k-points) on 16 vCPUs (AMD EPYC).", "r²SCAN relaxation (28 atoms, 56 k-points, 4 steps): 11 s on 16 vCPUs (AMD EPYC).", "r²SCAN single point with band energies, 2 runs (28 atoms, 84 k-points): 13 s (bands at 12 k-points) and 27 s (bands at 99 k-points) on 16 vCPUs (AMD EPYC).", "Together these used 23 vCPU-minutes."]}}